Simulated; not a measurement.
{"formula": "Y4Rh2Ir", "space_group": "R-3m", "property": "relaxed structure and formation energy", "method": {"name": "r²SCAN", "program": "dft", "known_error": "On alloys and other crystals with few anions or none in our tests, it missed measured formation enthalpies by 0.05 eV per atom and volumes by 1.5% on average. Its competing phases and elements may have used any of our builds. Put on one zero, their energies agreed within 0.13 meV per atom in nine of ten, but about one magnetic run in fifty ended in another state."}, "notes": ["A learned potential took the relaxation's first steps, and DFT finished it. No distortion of lower symmetry was looked for, except any that an order of spins or orbitals brings, so the crystal may be unstable against one.", "The values with spin–orbit coupling rest on a further run, with no atom moved. All the others leave it out.", "The hull is built from a list of measured and predicted phases of these elements, in the same method. Most of those were relaxed by a learned potential and then loosely by DFT, which in a few left the potential's cell as it was.", "In our tests the cohesive energies of 22 transition metals missed by 0.4 eV per atom on average, and a compound carries its elements' errors in proportion.", "The states at the Fermi level are averaged over about 0.1 eV.", "A label such as Y1 counts that element's sites, in the structure's order.", "The formation energy is relative to hcp Y (ferromagnetic in r²SCAN, unlike the real metal; the moments lower that metal by about 40 meV per Y atom), fcc Rh and fcc Ir.", "Our list of phases has no other structure of this formula, so none was compared."], "values": {"formation_energy_eV_per_atom": -0.789, "energy_above_hull_meV_per_atom": 44, "cohesive_energy_eV_per_atom": 5.72, "band_gap_eV": 0.0, "states_at_fermi_level_per_eV_per_atom": 0.5, "unenhanced_sommerfeld_coefficient_mJ_per_K2_per_mol_of_atoms": 1.18, "density_g_per_cm3": 7.93, "volume_Å3_per_atom": 22.56, "magnetic_order": "none", "formation_energy_with_spin_orbit_eV_per_atom": -0.779, "band_gap_with_spin_orbit_eV": 0.0, "states_at_fermi_level_with_spin_orbit_per_eV_per_atom": 0.48, "dimensions_of_bonding": 3, "is_polar": false, "nearest_neighbours_Å": {"Y–Rh": 2.93, "Y–Ir": 2.94}, "neighbours": {"Y1": "4 Rh (3 at 2.94 and 1 at 2.99 Å), 1 Ir at 2.96 Å and 6 Y (3 at 3.39 and 3 at 3.42 Å)", "Y2": "4 Rh (3 at 2.93 and 1 at 2.96 Å), 3 Ir at 2.94 Å and 6 Y (3 at 3.39 and 3 at 3.41 Å)", "Rh": "8 Y at 2.93 to 2.99 Å and 3 Ir at 3.40 Å", "Ir": "8 Y (6 at 2.94 and 2 at 2.96 Å) and 6 Rh at 3.40 Å"}, "lowest_mixture_of_other_formulas": [{"formula": "Y4RhIr2", "space_group": "R-3m", "share_of_atoms": 0.5, "formation_energy_eV_per_atom": -0.87, "structure_is_from": "Alexandria"}, {"formula": "Y5Rh3", "space_group": "P4/ncc", "share_of_atoms": 0.286, "formation_energy_eV_per_atom": -0.737, "structure_is_by_analogy": true}, {"formula": "YRh", "space_group": "Pm-3m", "share_of_atoms": 0.214, "formation_energy_eV_per_atom": -0.874, "structure_is_from": "the Materials Project"}], "energy_above_that_mixture_meV_per_atom": 44}, "structure": {"cell": {"a": 4.798, "c": 23.76}, "sites": [["Y", "6c", 0, 0, 0.1246], ["Y", "6c", 0, 0, 0.3753], ["Rh", "6c", 0, 0, 0.2506], ["Ir", "3a", 0, 0, 0]], "relaxed_in": "r²SCAN", "before_relaxation": {"source": "a calculated one from the Alexandria database", "space_group": "R-3m", "cell": {"a": 4.831, "c": 23.83}, "sites": [["Y", "6c", 0, 0, 0.1247], ["Y", "6c", 0, 0, 0.3755], ["Rh", "6c", 0, 0, 0.2503], ["Ir", "3a", 0, 0, 0]]}}, "notes_on_the_results": {"notes": ["No lower state came from starting with parallel spins."]}, "run_times": {"relaxation_and_ground_state": ["The learned potential PET-MAD, first guess at the structure, which DFT may not use (7 atoms): 10 s on 4 vCPUs (AMD EPYC).", "r²SCAN single point, 5 runs (7 atoms): from 8 s (242 k-points, light settings) to 14 s (784 k-points) on 4 vCPUs (AMD EPYC), summing to 54 s.", "r²SCAN relaxation (7 atoms, 256 k-points, 5 steps): 17 s on 4 vCPUs (AMD EPYC).", "r²SCAN single point with band energies (7 atoms, 256 k-points, bands at 154 k-points): 12 s on 4 vCPUs (AMD EPYC).", "r²SCAN single point with density of states (7 atoms, 108 k-points, 864-point k-mesh for the density of states): 16 s on 4 vCPUs (AMD EPYC).", "r²SCAN+SOC single point with density of states (7 atoms, 108 k-points, 864-point k-mesh for the density of states): 14 s on 16 vCPUs (AMD EPYC).", "Together these used 11 vCPU-minutes."]}}